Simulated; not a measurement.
{"formula": "Nd3Au3Bi4", "space_group": "I-43d", "property": "Bader charges", "method": {"name": "r²SCAN+rVV10, with Bader's analysis of the density", "program": "our DFT code", "known_error": "In our tests on ten compounds of lanthanides with 4f in the core, our DFT code's charge on the lanthanide was 0.03 to 0.08 e higher than VASP's, and no other element's differed by more."}, "notes": ["A Bader charge is not an oxidation state: in a salt it's usually smaller, and in an alloy it also counts how the atoms share the space.", "Our own script averages the atoms' charges, and gives any maximum of the density on a bond between two like atoms of a non-metal or metalloid to those atoms.", "The values leave out spin–orbit coupling.", "The remaining notes are on the crystal's structure and ground state.", "Nd is calculated as trivalent, with its 4f electrons held in the core, so their moment and levels are left out. Its PAW file is pslibrary's, regenerated with an added f projector that was set by agreement with VASP.", "The ground state leaves out spin–orbit coupling, which may narrow or close its gap.", "Without spin–orbit coupling, the gap in r²SCAN+rVV10 of a compound of Pb, Bi or Po can be far wider than the real one, as it is in PbTe and Bi₂Te₃."], "caution": "The crystal's structure or ground state is in some doubt; see the notes after the results.", "structure": {"cell": {"a": 10.212}, "sites": [["Nd", "12a", 0.375, 0, 0.25], ["Au", "12b", 0.875, 0, 0.25], ["Bi", "16c", 0.0887, 0.0887, 0.0887]], "relaxed_in": "r²SCAN+rVV10", "starting_structure": "a calculated one from the Materials Project"}, "values": {"mean_charges_e": {"Nd": 1.61, "Au": -1.1, "Bi": -0.38}, "mean_basin_volumes_Å3": {"Nd": 21.0, "Au": 25.9, "Bi": 31.4}}, "ground_state": {"method": "r²SCAN+rVV10", "program": "our DFT code", "energy_above_hull_meV_per_atom": 0, "magnetic_order_without_4f_moments": "none"}, "notes_on_the_results": {"notes": ["The remaining notes are on the crystal's structure and ground state.", "A further run in VASP shows that spin–orbit coupling may open, close or invert a gap in the ground state."]}, "run_times": {"this_property": ["Our DFT code, r²SCAN+rVV10 single point with Bader charges (20 atoms, 5×5×5 k-mesh): 1.7 min on 4 vCPUs (AMD EPYC)."]}}